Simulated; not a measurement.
{"formula": "WSe2", "space_group": "R3m", "property": "point defect", "of": {"defect": "F on Se's site", "site": ["Se", "3a", 0, 0, 0.2491]}, "method": {"name": "r²SCAN+rVV10 supercell at one k-point, searched from several starting structures in PBEsol, corrected for its size, and set against HSE06's band edges", "program": "VASP 6.6.1, with our DFT code for the band edges and the permittivity, and pydefect 0.10.1 for the correction"}, "notes": ["Charges from +1 to −3 were calculated, in a supercell of 48 atoms whose images lie 10.1 Å apart. There, at one mean-value k-point, away from Γ, VASP relaxed 17 defect structures with PBEsol, and then, with r²SCAN+rVV10, the best at each charge that the defect held. A relaxation stops, often at its first step in the second functional, once it is predicted to gain under 4 meV more in the first or 8 meV in the second, and that gain is counted. One that runs out of steps may have up to 50 meV left. The size correction (after Kumagai and Oba) uses a static permittivity of 6.3 to 14.6 by axis. Of two sites it is on the one that is lowest at a charge of +1, by 0.00 eV in PBEsol. Its other charges were started only there, and on another site its levels may differ.", "F₂ is taken as no richer than at 1000 K and 1 bar, and all else is at 0 K.", "The remaining notes are on the crystal's structure and ground state.", "The gap in r²SCAN+rVV10 is typically 20 to 30% too narrow, by our tests.", "With spin–orbit coupling a gap in r²SCAN+rVV10 is usually too narrow, so it needn't be nearer the real one than the gap without."], "values": {"host_band_gap_eV": 1.54, "stable_charges": [1, 0, -1], "transition_levels": [{"charges": "+1/0", "above_valence_band_eV": 0.84, "below_conduction_band_eV": 0.7}, {"charges": "0/-1", "above_valence_band_eV": 1.26, "below_conduction_band_eV": 0.29}], "formation_energy_with_fermi_level_at_valence_band_top_eV": {"+1": 1.15, "0": 1.99, "-1": 3.25, "-2": 5.01, "-3": 6.98}, "formation_energy_with_fermi_level_in_mid_gap_eV": 1.92, "growth_for_these_energies": {"favours_the_defect": "most", "chemical_potentials_from_elements_at_0_K_eV": {"F": -3.39, "Se": -0.92}, "in_equilibrium_with": ["elemental W", "solid WF₆ from the Materials Project"]}, "unpaired_electrons": {"+1": 0, "0": 1, "-1": 0}, "capture_of_a_carrier": {"charge_before": 0, "captures": "hole", "zero_phonon_line_eV": 0.84, "relaxation_energy_eV": 0.43, "mean_phonon_energy_meV": 20, "huang_rhys_factor": 21.9, "classical_barrier_to_nonradiative_capture_eV": 0.1, "emission_peak_if_radiative_eV": 0.41, "emission_width_at_300_K_eV": 0.36}}, "structure": {"cell": {"a": 3.302, "c": 19.741}, "sites": [["W", "3a", 0, 0, 0], ["Se", "3a", 0, 0, 0.2491], ["Se", "3a", 0, 0, 0.4177]], "relaxed_in": "r²SCAN+rVV10", "starting_structure": "a calculated one from the Alexandria database"}, "ground_state": {"method": "r²SCAN+rVV10", "program": "our DFT code", "energy_above_hull_meV_per_atom": 0, "magnetic_order": "none"}, "notes_on_the_results": {"notes": ["Aligned by the mean electrostatic potential, HSE06's valence-band top lies 0.18 eV below r²SCAN+rVV10's, and its conduction-band bottom 0.20 eV above r²SCAN+rVV10's, whose gap is 1.16 eV with the supercell's settings. These values leave out spin–orbit coupling, which narrows the ground state's gap by 0.15 eV. Unless it is said below, a deep level stays put while those edges move, so its depth changes by that edge's shift.", "At a charge of +1, it has 3 W at 2.23 Å, where Se had 3 W at 2.53 Å, and lies 0.5 Å off the site. At a charge of 0, with one unpaired electron and 67% of the atoms' spin on one W, it has 2 W at 2.16 Å, where Se had 3 W at 2.53 Å (of which 1 W is now 2.77 Å away), and lies 0.5 Å off the site. At a charge of −1, it has 2 W at 2.21 Å, where Se had 3 W at 2.53 Å (of which 1 W is now 3.00 Å away), and lies 0.5 Å off the site.", "At a charge of 0 the defect can capture a hole from the valence-band top, which frees 0.84 eV. The atoms then move, by 3.5 amu^½ Å in mass-weighted distance, and give 0.43 eV to phonons, so the emission peaks at 0.41 eV. By the forces that set off that motion, the phonons' mean energy is 20 meV, and so the Huang–Rhys factor is 22. That makes the band 0.22 eV wide at half its height in the cold, and 0.36 eV at 300 K. The two states' parabolas cross 0.10 eV up, which is the classical barrier to capture without light. Any error in HSE06's gap passes into these energies. Stiff modes rule the phonons' mean energy, so the Huang–Rhys factor is a lower bound. In our tests in GaN, this method's emission peaks were 0.15 to 0.9 eV too low.", "At a charge of −2 and −3, where it isn't stable, the last carriers may be the band's own, which only so small a cell holds near the defect. The size correction reaches 1.6 eV, so the energy at a charge of −3 is less sure. Only the nearest neighbours are listed, so longer bonds may be left out."], "on_the_method": {"known_error": "Twenty donors' levels were 0.15 eV from measured ones on average, but the seven deeper than 0.1 eV were 0.4 off and the worst 1.4; formation energies were 0.5 eV off for Schottky and Frenkel pairs, nearly all in halides, and a like calculation of neutral oxygen vacancies was 0.8 eV off."}}, "run_times": {"this_property": ["Our DFT code, r²SCAN single point, 2 runs (3 atoms): 5 s (196 k-points) and 8 s (722 k-points) on 4 vCPUs (AMD EPYC).", "Our DFT code, r²SCAN single point with band energies, 4 runs (3 atoms): from 5 s (196 k-points, bands at 26 k-points) to 8 s (196 k-points, bands at 112 k-points) on 4 vCPUs (AMD EPYC), summing to 24 s.", "Our DFT code, HSE06 single point with band energies (3 atoms, 256 k-points, bands at 4 k-points): 21 s on 16 vCPUs (AMD EPYC).", "Our DFT code, r²SCAN DFPT Γ-point phonons, permittivity and Born charges with their ground state (3 atoms, 256 k-points, further k-points of its own for the field's response): 15 s on 4 vCPUs (AMD EPYC).", "pydefect, finite-size charge corrections, 23 runs: 2 to 3 s each on 4 vCPUs, summing to 48 s.", "Its runs, timed or not, include those on the perfect crystal, and any on an element, but not those behind its hull of competing phases."]}}